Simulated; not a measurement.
{"formula": "KBa2NpS5", "space_group": "Immm", "property": "orbital make-up of the electronic states", "method": {"name": "r²SCAN+rVV10, with Löwdin's projections of the states", "program": "our DFT code", "known_error": "In our tests on 61 crystals, our DFT code and VASP agreed within 0.05 eV on a centre and 1 point on a share nine times in ten, but another choice of orbitals often changes a share by 10 to 60% of itself, and typically moves a centre by 0.1 eV, or by 0.3 for an early metal's d and 0.7 for a metal's p."}, "notes": ["Our DFT code projects the states on free atoms' orbitals, made orthogonal by Löwdin's method, and our own script averages over energy, so counts and shares are approximate.", "A shell's centre is the mean energy of the middle 80% of its filled states, over all its element's atoms, and its marks are the means around their 10% and 90% points. Its count includes its share of the bonds, so a formally empty shell has one too.", "Energies are from the valence-band top, and states are counted down to −12 eV, or −17 for K 3p, Ba 5p, Np 6d and S 3p. A shell may have gaps between its marks, so its centre is a mean and needn't be a level. Weight in a distant band can pull a mark far out, and the centre too.", "In reality the 5f states of Np are much changed by spin–orbit coupling and by correlation, which are left out, so their figures are only a rough guide.", "The shares of the highest filled and the lowest empty state are means over any states that are degenerate with them. Those within 0.3 eV can differ, since a flatter band nearby can outweigh that state.", "The rest of the states lies in shells that aren't named, such as most elements' outer s, or in no orbital, as between the atoms. Most metals' empty p shells aren't projected on, so their neighbours' counts and shares take in part of that weight.", "The empty d shell of Ba is projected on for the shares, and not for the counts.", "The d shells of Ba and Np are wide enough to take in part of the neighbours' states, so their weight in the filled states can be too high.", "These states are calculated without spin–orbit coupling, which would split Ba 5p.", "The remaining notes are on the crystal's structure and ground state.", "A partly filled 5f shell has several states in r²SCAN, and a calculation can end in one that is up to 0.1 eV per atom above the lowest, with another gap and another ranking of the magnetic orders.", "The ground state's moments on neptunium are the spins alone, without the orbital moments that spin–orbit coupling brings. The real moments on neptunium, and their order, may be quite different, or they may vanish.", "r²SCAN puts the filled 5f levels of neptunium too high and the empty ones too low, so the real gap may be much wider than r²SCAN's.", "The ground state's two gaps alone don't show whether spin–orbit coupling has inverted the bands.", "With spin–orbit coupling a gap in r²SCAN+rVV10 is usually too narrow, unless the bands are inverted, so it needn't be nearer the real one than the gap without.", "r²SCAN+rVV10 can choose the wrong magnetic order, or give one to a crystal that really has none."], "values": {"filled_shells": {"K 3p": {"electrons_per_atom": 6.0, "centre_eV": -13.92, "lower_mark_eV": -14.0, "upper_mark_eV": -13.9}, "Ba 5p": {"electrons_per_atom": 6.0, "centre_eV": -12.6, "lower_mark_eV": -13.2, "upper_mark_eV": -11.3}, "Np 6d": {"electrons_per_atom": 2.7, "centre_eV": null, "lower_mark_eV": null, "upper_mark_eV": -2.2}, "Np 5f": {"electrons_per_atom": 3.9, "centre_eV": -1.38, "lower_mark_eV": -2.4, "upper_mark_eV": -0.4}, "S 3p": {"electrons_per_atom": 4.9, "centre_eV": -2.04, "lower_mark_eV": -3.2, "upper_mark_eV": -0.9}}, "shares_within_0.3_eV_of_the_valence_band_top_percent": {"Np 5f": 57, "S 3p": 37, "Ba 5d": 3, "Np 6d": 1, "the rest": 1}, "shares_within_0.3_eV_of_the_conduction_band_bottom_percent": {"Np 5f": 72, "S 3p": 20, "Ba 5d": 4, "Np 6d": 1, "the rest": 3}, "shares_of_the_highest_filled_state_percent": {"Np 5f": 57, "S 3p": 39, "Ba 5d": 2, "the rest": 2}, "shares_of_the_lowest_empty_state_percent": {"Np 5f": 76, "S 3p": 13, "Ba 5d": 7, "the rest": 3}}, "structure": {"cell": {"a": 5.124, "b": 7.441, "c": 14.807}, "sites": [["K", "2a", 0, 0, 0], ["Ba", "4j", 0.5, 0, 0.29], ["Np", "2c", 0.5, 0.5, 0], ["S", "2d", 0.5, 0, 0.5], ["S", "8l", 0, 0.2358, 0.3706]], "relaxed_in": "r²SCAN+rVV10", "starting_structure": "a calculated one from the Alexandria database"}, "ground_state": {"method": "r²SCAN+rVV10", "program": "our DFT code", "energy_above_hull_meV_per_atom": 119, "magnetic_order": "antiferromagnetic"}, "notes_on_the_results": {"notes": ["Part of Np 6d lies far down, among the s bands, which pull its lower mark down to −12.3 eV, and can pull its centre too, which comes out at −4.76 eV, so neither is given as a value.", "The highest energy at which K 3p holds most of the states is −13.85 eV, and the next band begins 0.20 eV above that. The highest energy at which Ba 5p holds most of the states is −12.45 eV, and the next band begins 0.05 eV above that."]}, "run_times": {"this_property": ["Our DFT code, r²SCAN+rVV10 single point with density of states, 4 runs (18 atoms, 12×12×12 k-mesh for the density of states, spin-polarised): from 8.8 min (9×9×9 k-mesh) to 16 min (6×6×6 k-mesh) on 16 vCPUs (Intel Xeon), summing to 47 min.", "Of these, the runs added for the analysis of the shells (methods run: r²SCAN+rVV10) used 6.6 vCPU-hours.", "Of these, the runs added for the analysis of the band edges (methods run: r²SCAN+rVV10) used 5.9 vCPU-hours.", "A calculation may also rest on runs that weren't added for it."]}}